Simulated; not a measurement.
{"formula": "Ni2SbTe", "space_group": "P-3m1", "property": "optical response and colour of a metal", "method": {"name": "r²SCAN+rVV10", "program": "dft", "known_error": "In our tests on 21 metals, its reflectance near 633 nm missed the measured one by 4 percentage points in the median, but by 19 to 28 in copper, TiN and AuAl₂, and in an earlier test by 38 in VN."}, "notes": ["The spectrum is that of independent particles, without local fields or spin–orbit coupling. The free electrons' damping isn't calculated, but taken as 0.1 eV. The transitions between bands are smeared by 0.1 eV, and their lifetimes, which would smooth peaks and dips, are left out.", "A reflectance is a flat surface's at normal incidence, and the colour is that of its mirror reflection in daylight. They and ε are means over polarisations. The film is free-standing and has that mean ε, and the sunlight is AM1.5G. The sphere is far smaller than the wavelength, and a value for a range is a mean over photon energy.", "Local fields would change ε most for light polarised perpendicular to its layers.", "The lowest plasmon is taken as the first energy at which ε₁ rises through zero with an ε₂ under 2, or under 5 if that zero is sharp. The strongest peak of energy loss can lie far higher. Over 8 eV ε₁ often grazes zero, so the plasmon can be many eV wide, and another zero could have counted. Its energy hasn't been tested against measurement."], "caution": "The crystal's structure or ground state is in some doubt; see the notes after the results.", "values": {"unscreened_plasma_energy_of_free_electrons_eV": 4.32, "least_unscreened_plasma_energy_over_polarisations_eV": 2.58, "polarisation_of_plasmon_and_onset": "across c", "lowest_plasmon_eV": 17.43, "interband_onset_eV": null, "reflectance_percent": {"450 nm": 47, "550 nm": 49, "633 nm": 60, "650 nm": 61}, "permittivity_at_633_nm": {"ε1": -6.8, "ε2": 14}, "interband_ε2": {"0.5 eV": 50, "0.75 eV": 42, "1 eV": 41, "1.25 eV": 41, "1.5 eV": 28, "2 eV": 13, "3 eV": 12, "5 eV": 8.8}, "plasmonic_quality_−ε1/ε2_at_633_nm": 0.48, "colour_CIELAB": {"L*": 77, "a*": 6, "b*": 5, "C*": 8}, "sunlight_absorbed_by_an_opaque_piece_percent": 39, "daylight_through_a_10_nm_film_percent": 33, "width_of_hyperbolic_range_eV": 0.0, "absorption_of_a_small_sphere_in_water_um2_per_um3": {"400 to 700 nm": 19, "700 to 1350 nm": 4.2}, "mean_interband_ε2_from_800_to_2500_nm": 41}, "structure": {"cell": {"a": 3.803, "c": 12.106}, "sites": [["Ni", "2d", "1/3", "2/3", 0.0459], ["Ni", "2d", "1/3", "2/3", 0.2624], ["Sb", "2c", 0, 0, 0.1421], ["Te", "2d", "1/3", "2/3", 0.6329]], "relaxed_in": "r²SCAN+rVV10", "starting_structure": "a calculated one from the Alexandria database"}, "ground_state": {"method": "r²SCAN+rVV10", "program": "dft", "energy_above_hull_meV_per_atom": 95, "magnetic_order": "none"}, "notes_on_the_results": {"notes": ["The free electrons' plasma energy is 4.32 eV (5.0 across c and 2.6 along c). The plasmon is given for light polarised across c, where the crystal conducts best. That polarisation's ε₁ first rises through zero at 4.71 eV, but with an ε₂ of 6.4 that is too damped to count as a plasmon. The lowest zero that is sharp, or has little loss, is the plasmon at 17.43 eV.", "For light polarised across c, the ε₂ of the transitions between bands is already over 1 at 0.3 eV, the lowest energy that is looked at, so no onset is given. A clear window, in which it stays under 1 just above the plasmon, is looked for only where the plasmon lies under 5 eV.", "Between 0.5 and 5 eV, a small sphere of it in water absorbs with its most prominent peak at 4.51 eV, where its cross-section for each volume is 65 μm² per μm³ and ε is −1.9 + 6.2i for the polarisation that absorbs most. The sphere's plasmon needs ε₁ near −3.5 and a small ε₂.", "From 2.30 eV to 3.80 eV, ε₁ is negative for one polarisation and positive for another, and that is the widest of several such stretches. But to count as hyperbolic it has to be larger in size than ε₂ in both, and no such range is 0.05 eV wide. Within that stretch it comes nearest at 2.86 eV, where ε is −2.6 + 13i across c and 2.6 + 13i along c.", "The remaining notes are on the crystal's structure and ground state.", "Another structure of this formula, one from the Materials Project in space group P-6m2, lies 62 meV per atom below the crystal."]}, "run_times": {"this_property": ["r²SCAN+rVV10 single point with independent-particle optics (8 atoms, 576 k-points, 135 bands, k·p interpolation between the k-points): 3.5 min on 4 vCPUs (Intel Xeon)."]}}